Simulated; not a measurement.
{"material": "amorphous Al₂Be₂O₅ on GaN", "family": "amorphous insulators on GaN and silicon carbide", "design": {"channel": "GaN", "host": "Al", "guest": "Be", "share": 0.5, "nitrogen": 0}, "what": "one cell of amorphous Al₂Be₂O₅", "formula": "Al30Be30O75", "method": "Quenched from the melt with the learned potential PET-MAD, which also gave the vibrations, and relaxed with its cell in r²SCAN (our DFT code). The gap with vibrations is from one snapshot, so its difference from the gap at rest is noisy. A gap is at Γ. It passes over one filled level for every 20 anions, and up to as many empty ones that are spread over fewer than ten atoms. The optical permittivity is from r²SCAN in VASP.", "check_against_measurements": {"summary": "Barriers for holes were compared with 18 photoemission values from three groups, mostly of simple oxides on GaN. A change of insulator within one group's values was 0.63 eV off, against 1.03 eV for predicting no change, but among the metal oxides alone it was hardly better than predicting no change. Barriers for electrons failed the same check (1.6 eV off, no better than no change), and oxynitrides, the interface's own dipole and the other properties are unchecked.", "properties": {"barrier for holes": {"bar": "missed, with an error in a change of 0.63 eV, where 0.5 was allowed and predicting no change gives 1.03", "least_change_taken_as_resolved": "0.65 eV"}}, "failed": {"barrier for electrons": "an error in a change of 1.63 eV, against a bar of 0.50 and 1.60 for predicting no change"}}, "known_limit": "Against 12 measured cases on GaN and SiC, ten of this method's conduction edges were within about 0.8 eV, as often high as low. MgO's was about 3 eV too low, and that of an oxide of Al and Ti 1.5 eV too high. So a change in the barrier for electrons between insulators was no better than predicting none.", "caveats": ["By our own rule, a cell is partly crystallised if its cations' strongest Bragg peak is over half a perfect crystal's. Glassy ones have 0.15 to 0.4 of it, and some lie between.", "The hybrid's gaps of these glasses can miss those of real films by about 2 eV either way. Silica's is 9.9 eV against a measured 8.9 (Afanas'ev and Stesmans, 2000), and MgO's barriers on GaN are 2.3 eV for holes and 0.1 for electrons, against a measured 1.2 and 2.8 (Supardan and colleagues, 2019)."], "quench_ps": 14.4, "partly_crystallised": false, "density_g_cm3": 2.542, "optical_permittivity_zz": 2.554, "gap_ev": {"r2scan": 4.833, "hse06": 5.958, "dielectric_dependent_pbe0": 8.127, "dielectric_dependent_pbe0_with_vibrations": 7.701}, "cations": {"Al": {"anions_around": 4.233, "median_bond_angstrom": 1.779}, "Be": {"anions_around": 3.433, "median_bond_angstrom": 1.593}}, "largest_force_left_ev_angstrom": 0.017, "structure_from_learned_potential": {"lattice_angstrom": [[11.434, 0.0, 0.0], [0.0, 11.434, 0.0], [0.0, 0.0, 11.434]], "sites_fractional": [["O", 0.8718, 0.7773, 0.358], ["O", 0.6954, 0.9578, 0.1798], ["Be", 0.2248, 0.9911, 0.8887], ["O", 0.7669, 0.5085, 0.3609], ["O", 0.1003, 0.3771, 0.1713], ["Be", 0.7347, 0.4514, 0.4829], ["O", 0.8718, 0.0669, 0.278], ["Al", 0.1423, 0.3499, 0.0242], ["Al", 0.6515, 0.2008, 0.7591], ["O", 0.2614, 0.9195, 0.2559], ["O", 0.3284, 0.7565, 0.1271], ["Al", 0.8853, 0.6479, 0.8503], ["Al", 0.0297, 0.9754, 0.5146], ["Be", 0.6819, 0.4728, 0.2641], ["O", 0.9676, 0.6015, 0.2284], ["O", 0.4762, 0.2428, 0.1402], ["Be", 0.2424, 0.9588, 0.388], ["Be", 0.0382, 0.0991, 0.0354], ["O", 0.3776, 0.4826, 0.1767], ["Al", 0.3516, 0.3282, 0.1683], ["O", 0.4282, 0.2941, 0.447], ["O", 0.6216, 0.5513, 0.1765], ["Be", 0.758, 0.395, 0.8781], ["O", 0.2079, 0.6088, 0.3282], ["Al", 0.2043, 0.7729, 0.0386], ["O", 0.5863, 0.5811, 0.7666], ["O", 0.433, 0.6734, 0.3103], ["O", 0.331, 0.0591, 0.4263], ["O", 0.968, 0.65, 0.7232], ["Al", 0.3779, 0.1078, 0.7393], ["O", 0.8811, 0.3013, 0.8561], ["O", 0.3639, 0.633, 0.7704], ["O", 0.9824, 0.8371, 0.5677], ["Al", 0.0682, 0.7295, 0.6404], ["O", 0.7117, 0.9518, 0.4069], ["O", 0.7153, 0.1282, 0.6387], ["Al", 0.7965, 0.0702, 0.141], ["Be", 0.6337, 0.8135, 0.4657], ["Al", 0.0986, 0.5181, 0.2541], ["Be", 0.0826, 0.2979, 0.4274], ["O", 0.1838, 0.8048, 0.7058], ["Be", 0.1313, 0.2682, 0.2446], ["O", 0.1709, 0.5795, 0.1147], ["Be", 0.8886, 0.541, 0.6266], ["Al", 0.3152, 0.624, 0.2165], ["O", 0.9193, 0.0849, 0.7455], ["Be", 0.9456, 0.7129, 0.1199], ["Al", 0.6968, 0.7682, 0.0275], ["Al", 0.1031, 0.48, 0.555], ["O", 0.4694, 0.5312, 0.9673], ["Be", 0.8226, 0.0324, 0.3997], ["O", 0.6601, 0.3477, 0.775], ["Be", 0.7124, 0.8059, 0.7067], ["Be", 0.3736, 0.476, 0.0365], ["Al", 0.3006, 0.2076, 0.4217], ["O", 0.675, 0.1614, 0.1151], ["Al", 0.5673, 0.678, 0.2408], ["O", 0.4721, 0.4411, 0.6315], ["O", 0.671, 0.6326, 0.9726], ["O", 0.1813, 0.6756, 0.9174], ["Be", 0.0475, 0.0398, 0.7484], ["O", 0.27, 0.8689, 0.925], ["O", 0.8979, 0.0937, 0.0229], ["O", 0.4953, 0.8226, 0.4835], ["O", 0.0751, 0.4418, 0.917], ["O", 0.8964, 0.0548, 0.5119], ["Be", 0.163, 0.1704, 0.8654], ["Be", 0.606, 0.0367, 0.424], ["Al", 0.5743, 0.2831, 0.3909], ["Al", 0.4043, 0.948, 0.5237], ["O", 0.5777, 0.1346, 0.3379], ["O", 0.804, 0.519, 0.8385], ["Be", 0.3653, 0.8843, 0.1796], ["Al", 0.869, 0.1489, 0.8803], ["O", 0.0733, 0.434, 0.4075], ["O", 0.3547, 0.6322, 0.5159], ["O", 0.7189, 0.1212, 0.8744], ["O", 0.2954, 0.3611, 0.0238], ["O", 0.9131, 0.6162, 0.5041], ["Be", 0.6934, 0.6137, 0.8414], ["Al", 0.3532, 0.5423, 0.6399], ["O", 0.6525, 0.3484, 0.5013], ["O", 0.0724, 0.0578, 0.1606], ["O", 0.076, 0.8094, 0.1233], ["O", 0.0448, 0.2165, 0.3302], ["Be", 0.4234, 0.3248, 0.5817], ["Al", 0.6227, 0.305, 0.1131], ["Al", 0.8786, 0.6145, 0.3513], ["Be", 0.5794, 0.9095, 0.1069], ["O", 0.0942, 0.0296, 0.8756], ["O", 0.1165, 0.012, 0.6344], ["O", 0.6735, 0.398, 0.006], ["Be", 0.6091, 0.5281, 0.0324], ["Be", 0.2196, 0.2909, 0.6486], ["O", 0.6325, 0.9052, 0.9728], ["O", 0.1282, 0.2596, 0.7591], ["Al", 0.7558, 0.8411, 0.2697], ["O", 0.8189, 0.7755, 0.1307], ["Be", 0.6263, 0.0218, 0.6347], ["O", 0.7243, 0.7814, 0.5724], ["O", 0.5275, 0.1053, 0.7837], ["Be", 0.2249, 0.9176, 0.6287], ["Be", 0.0093, 0.0955, 0.284], ["O", 0.1356, 0.6301, 0.5475], ["O", 0.5774, 0.7768, 0.1288], ["O", 0.2569, 0.8725, 0.4954], ["O", 0.9561, 0.6546, 0.9883], ["Be", 0.233, 0.6456, 0.4562], ["O", 0.5375, 0.0328, 0.5377], ["Al", 0.0886, 0.5783, 0.9839], ["O", 0.1032, 0.2105, 0.9869], ["Be", 0.4749, 0.5817, 0.8431], ["Al", 0.0114, 0.3613, 0.7897], ["O", 0.0801, 0.9781, 0.3676], ["O", 0.3533, 0.2361, 0.6581], ["Al", 0.6266, 0.9977, 0.8561], ["Be", 0.845, 0.0929, 0.6323], ["O", 0.2653, 0.2552, 0.2723], ["O", 0.6357, 0.348, 0.2623], ["O", 0.18, 0.2551, 0.5113], ["O", 0.7673, 0.7429, 0.8145], ["O", 0.7552, 0.5068, 0.6042], ["O", 0.988, 0.4363, 0.652], ["O", 0.467, 0.9773, 0.1516], ["O", 0.235, 0.4386, 0.6305], ["O", 0.2891, 0.1074, 0.8627], ["Al", 0.8617, 0.7625, 0.5121], ["Al", 0.1135, 0.9237, 0.2201], ["O", 0.6498, 0.9231, 0.7258], ["Al", 0.624, 0.4603, 0.6743], ["Al", 0.5432, 0.1058, 0.19], ["Al", 0.269, 0.7489, 0.8169], ["O", 0.657, 0.7438, 0.3451], ["Be", 0.4314, 0.7119, 0.4407], ["O", 0.3493, 0.9728, 0.6697]]}, "structure_after_r2scan": {"lattice_angstrom": [[11.6, 0.002, 0.081], [0.002, 11.571, 0.089], [0.081, 0.089, 11.096]], "sites_fractional": [["O", 0.8668, 0.7707, 0.3432], ["O", 0.7088, 0.9549, 0.1896], ["Be", 0.2197, 0.9873, 0.897], ["O", 0.7707, 0.5059, 0.3499], ["O", 0.1066, 0.3818, 0.169], ["Be", 0.7368, 0.454, 0.4769], ["O", 0.8677, 0.0753, 0.2902], ["Al", 0.1461, 0.3475, 0.0196], ["Al", 0.6444, 0.2014, 0.7534], ["O", 0.2619, 0.9223, 0.2476], ["O", 0.3373, 0.7533, 0.1264], ["Al", 0.8838, 0.6472, 0.851], ["Al", 0.0279, 0.9728, 0.5178], ["Be", 0.6796, 0.4718, 0.2583], ["O", 0.9767, 0.5992, 0.2214], ["O", 0.4744, 0.2422, 0.1359], ["Be", 0.2445, 0.9606, 0.3855], ["Be", 0.0348, 0.093, 0.0288], ["O", 0.376, 0.4793, 0.1778], ["Al", 0.3517, 0.3272, 0.1654], ["O", 0.4209, 0.2972, 0.448], ["O", 0.6121, 0.5535, 0.1798], ["Be", 0.7553, 0.3952, 0.876], ["O", 0.2134, 0.6062, 0.3287], ["Al", 0.2088, 0.7584, 0.0423], ["O", 0.5892, 0.5759, 0.7548], ["O", 0.436, 0.6794, 0.3148], ["O", 0.3301, 0.0606, 0.425], ["O", 0.9603, 0.6492, 0.7169], ["Al", 0.3766, 0.105, 0.7455], ["O", 0.8783, 0.3069, 0.8594], ["O", 0.3708, 0.6382, 0.7681], ["O", 0.984, 0.8305, 0.5575], ["Al", 0.0668, 0.7267, 0.638], ["O", 0.6976, 0.9744, 0.4546], ["O", 0.7177, 0.1348, 0.6319], ["Al", 0.7962, 0.074, 0.1503], ["Be", 0.6361, 0.8205, 0.4747], ["Al", 0.1057, 0.5188, 0.2524], ["Be", 0.0817, 0.296, 0.4268], ["O", 0.1797, 0.8006, 0.7039], ["Be", 0.132, 0.2694, 0.2406], ["O", 0.1793, 0.5852, 0.1095], ["Be", 0.8903, 0.5392, 0.6216], ["Al", 0.3246, 0.6218, 0.2194], ["O", 0.9185, 0.0908, 0.7527], ["Be", 0.9562, 0.7127, 0.1098], ["Al", 0.7067, 0.7698, 0.997], ["Al", 0.1065, 0.4772, 0.5547], ["O", 0.4673, 0.5281, 0.9632], ["Be", 0.8146, 0.0365, 0.4136], ["O", 0.6605, 0.3464, 0.7703], ["Be", 0.7236, 0.8147, 0.7132], ["Be", 0.3696, 0.4765, 0.0324], ["Al", 0.2981, 0.2067, 0.4228], ["O", 0.6708, 0.1577, 0.1191], ["Al", 0.5702, 0.681, 0.2474], ["O", 0.4648, 0.4374, 0.6379], ["O", 0.653, 0.6348, 0.9662], ["O", 0.189, 0.6711, 0.9095], ["Be", 0.042, 0.0389, 0.7579], ["O", 0.2672, 0.8654, 0.9266], ["O", 0.8933, 0.1001, 0.0263], ["O", 0.4969, 0.8297, 0.4931], ["O", 0.0791, 0.4395, 0.9121], ["O", 0.8991, 0.0517, 0.5195], ["Be", 0.1612, 0.1681, 0.8707], ["Be", 0.5895, 0.0505, 0.4349], ["Al", 0.5657, 0.29, 0.3924], ["Al", 0.4024, 0.9519, 0.5309], ["O", 0.5677, 0.1424, 0.3407], ["O", 0.8002, 0.5224, 0.8414], ["Be", 0.3686, 0.8824, 0.1764], ["Al", 0.8597, 0.1568, 0.8838], ["O", 0.0775, 0.4315, 0.405], ["O", 0.354, 0.6361, 0.5199], ["O", 0.7142, 0.1263, 0.8729], ["O", 0.2965, 0.362, 0.0178], ["O", 0.9155, 0.6137, 0.4959], ["Be", 0.687, 0.5975, 0.8403], ["Al", 0.3519, 0.5406, 0.6432], ["O", 0.6385, 0.3662, 0.502], ["O", 0.0623, 0.0493, 0.1584], ["O", 0.0809, 0.8038, 0.1238], ["O", 0.0455, 0.2156, 0.3273], ["Be", 0.4114, 0.3265, 0.587], ["Al", 0.6208, 0.3009, 0.1099], ["Al", 0.8826, 0.6093, 0.342], ["Be", 0.5958, 0.9098, 0.1115], ["O", 0.0887, 0.028, 0.8893], ["O", 0.1109, 0.0056, 0.6422], ["O", 0.6708, 0.4005, 0.0056], ["Be", 0.5992, 0.5295, 0.0329], ["Be", 0.2159, 0.286, 0.6518], ["O", 0.6326, 0.9085, 0.9703], ["O", 0.1242, 0.256, 0.762], ["Al", 0.7538, 0.8153, 0.2395], ["O", 0.8286, 0.7684, 0.1052], ["Be", 0.6482, 0.0152, 0.6059], ["O", 0.7328, 0.7785, 0.5784], ["O", 0.5216, 0.11, 0.7947], ["Be", 0.2206, 0.9163, 0.632], ["Be", 0.0062, 0.0946, 0.285], ["O", 0.1358, 0.6259, 0.5486], ["O", 0.6118, 0.7784, 0.1362], ["O", 0.2613, 0.8749, 0.4959], ["O", 0.9674, 0.6492, 0.9807], ["Be", 0.2354, 0.6439, 0.4584], ["O", 0.5241, 0.0466, 0.5537], ["Al", 0.0965, 0.5745, 0.9758], ["O", 0.1031, 0.21, 0.9939], ["Be", 0.4792, 0.5829, 0.8365], ["Al", 0.0103, 0.3584, 0.7909], ["O", 0.0837, 0.9775, 0.3693], ["O", 0.346, 0.2326, 0.6623], ["Al", 0.6246, 0.004, 0.852], ["Be", 0.846, 0.0985, 0.6369], ["O", 0.2636, 0.2516, 0.2688], ["O", 0.6327, 0.3489, 0.2604], ["O", 0.1774, 0.2534, 0.5128], ["O", 0.7752, 0.7575, 0.834], ["O", 0.7608, 0.5019, 0.6008], ["O", 0.9896, 0.4358, 0.6518], ["O", 0.478, 0.9699, 0.158], ["O", 0.236, 0.4364, 0.6313], ["O", 0.2823, 0.1032, 0.8698], ["Al", 0.8631, 0.7577, 0.5041], ["Al", 0.1138, 0.9212, 0.2178], ["O", 0.6607, 0.9307, 0.7204], ["Al", 0.6217, 0.4527, 0.6601], ["Al", 0.5359, 0.1071, 0.1905], ["Al", 0.2742, 0.7524, 0.812], ["O", 0.6568, 0.7502, 0.353], ["Be", 0.4308, 0.7218, 0.449], ["O", 0.3417, 0.9697, 0.68]]}, "run_times": ["r²SCAN and HSE06 on the channel's crystal in our DFT code (4 atoms): 11 s on 16 vCPUs (Intel Xeon).", "melt, quench and vibrations of the glass with PET-MAD, 6 runs (135 atoms): 2,128 to 3,064 s each on 4 vCPUs (AMD EPYC).", "r²SCAN relaxation of the glass in our DFT code, 6 runs (135 atoms): 170 to 282 s each on 16 vCPUs (AMD EPYC, Intel Xeon).", "levels of the glass in our DFT code, once with HSE06 and twice with dielectric-dependent PBE0, 6 runs (135 atoms): 142 to 281 s each on 16 vCPUs (AMD EPYC, Intel Xeon).", "melt and quench of the insulator on the channel with PET-MAD, 10 runs (321 atoms): 1,097 to 2,917 s each on 16 vCPUs (AMD EPYC, Intel Xeon).", "r²SCAN relaxation of the stack in our DFT code, 10 runs (411 atoms): 335 to 774 s each on 16 vCPUs (AMD EPYC, Intel Xeon)."]}